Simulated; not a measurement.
{"formula": "WCoNi2", "space_group": "Cmcm", "property": "altermagnetism and spin splitting", "method": {"name": "r²SCAN", "program": "dft", "known_error": "Its classing of a given order agreed with a second analysis for all 137 antiferromagnets in our tests, so it is as sure as the calculated order and structure."}, "notes": ["In the calculated order, spins are opposed in all of the Co–Co pairs at 3.56 Å and in none at 3.66 Å. The real crystal's pattern can be another.", "The values leave out spin–orbit coupling.", "The remaining notes are on the crystal's structure and ground state.", "r²SCAN puts the magnetic metals Cr, Fe and Co too low in energy beside many of their compounds, so one that has been made can seem unstable, most of all where that element is among its competing phases.", "r²SCAN can give a metal moments that are too large, or that the real one lacks, and can choose the wrong order."], "values": {"is_altermagnet": false, "largest_spin_moment_within_a_sphere_μB": 1.07}, "structure": {"cell": {"a": 4.99, "b": 8.869, "c": 4.178}, "sites": [["W", "4c", 0, 0.1742, 0.25], ["Co", "4c", 0, 0.6691, 0.25], ["Ni", "8g", 0.2484, 0.4225, 0.25]], "relaxed_in": "r²SCAN", "starting_structure": "a calculated one from the Alexandria database"}, "ground_state": {"method": "r²SCAN", "program": "dft", "energy_above_hull_meV_per_atom": 73, "magnetic_order": "antiferromagnetic"}, "notes_on_the_results": {"notes": ["It isn't an altermagnet, since a translation takes one spin's atoms to the other's, which makes the two spins' bands the same at every k-point. None of the orders that were searched is one."]}}